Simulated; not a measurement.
{"formula": "Cu2SiSe3", "space_group": "Cc", "property": "band gap under pressure", "method": {"name": "r²SCAN, from cells of slightly less and more volume with the shape and atoms relaxed, at 0 K", "program": "dft", "known_error": "In our tests of r²SCAN on nine mostly stiff crystals without moments, the gap's dE/d ln V was on average 1.0 eV from the measured one and its dE/dP 7 meV per GPa, though a soft crystal's error per GPa can be many times that."}, "notes": ["The remaining notes are on the crystal's structure and ground state.", "r²SCAN puts Cu's and Ag's filled d levels too high, so such a compound's gap is typically 0.6 to 1.1 eV too narrow, and can close."], "values": {"gap_slope_with_pressure_meV_per_GPa": 59.7, "gap_slope_with_log_volume_eV": -4.29, "least_direct_gap_slope_with_log_volume_eV": -4.29, "hydrostatic_bulk_modulus_GPa": 71.9}, "structure": {"cell": {"a": 6.676, "b": 11.729, "c": 6.681, "beta": 108.48}, "sites": [["Cu", "4a", 0, 0.0869, 0], ["Cu", "4a", 0.0093, 0.2549, 0.5022], ["Si", "4a", 0.0264, 0.4152, 0.0232], ["Se", "4a", 0.383, 0.4153, 0.1219], ["Se", "4a", 0.3877, 0.0786, 0.1438], ["Se", "4a", 0.388, 0.2417, 0.6259]], "relaxed_in": "r²SCAN", "starting_structure": "a calculated one from the Materials Project"}, "ground_state": {"method": "r²SCAN", "program": "dft", "energy_above_hull_meV_per_atom": 19, "band_gap_eV": 0.68, "magnetic_order": "none"}, "notes_on_the_results": {"notes": ["With 2% less and more volume (steps of 0.02 in ln V), and the shape and atoms relaxed, the pressure changes by +1.51 and −1.37 GPa, which is a bulk modulus of 71.9 GPa. Each 1% of volume changes a by 0.34%, b by 0.31% and c by 0.34%, and the angles too.", "The r²SCAN gap changes by +89 meV when squeezed and by −83 meV when stretched, so dE/d ln V is −4.29 eV and dE/dP is 59.7 meV per GPa.", "The gap stays direct, so the least direct gap has nearly the same slope."]}, "run_times": {"this_property": ["r²SCAN relaxation in a fixed cell, 7 runs (12 atoms, 180 k-points): from 39 s (3 steps) to 2.5 min (5 steps) on 16 vCPUs (AMD EPYC), summing to 8.8 min.", "r²SCAN single point with band energies, 3 runs (12 atoms, 96 k-points): from 12 s to 20 s (both of those: bands at 44 k-points) on 16 vCPUs, summing to 46 s.", "Together these used 2.6 vCPU-hours."]}}